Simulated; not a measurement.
{"formula": "Li2SO4·H2O", "space_group": "P2_1", "property": "relaxed structure and ground state", "method": {"name": "PBE0", "program": "dft", "in_general": "The crystal is relaxed with density functional theory in a plane-wave PAW code, using PBE0, a hybrid functional with a quarter of exact exchange, with spin. DFT starts from a learned potential's guess (PET-MAD or PET-OMat) where that lies near the starting structure, and from the starting structure too where the guess goes far. A few collinear magnetic orders are tried wherever a moment survives, and the relaxation keeps the starting symmetry unless such an order lowers it. All this is at 0 K, for perfectly ordered crystals, without zero-point energy, spin–orbit coupling, a Hubbard U or long-range dispersion forces. Here r²SCAN relaxes each crystal first and searches its magnetic orders. PBE0 then relaxes it again on a coarser k-mesh, and its energy is corrected to the usual mesh by the change that r²SCAN shows between the two. In HSE06, where we tested it, that leaves an error of about 2 meV per atom in an insulator, and up to 20 in a metal. Where both functionals give a crystal no moments and a gap of over 0.15 eV, and r²SCAN shows that the coarser mesh displaces its structure, that is corrected in the same way."}, "structure": {"cell": {"a": 5.498, "b": 4.864, "c": 8.2, "beta": 107.35}, "sites": [["Li", "2a", 0.0591, 0, 0.3958], ["Li", "2a", 0.1952, 0.5141, 0.0054], ["H", "2a", 0.4655, 0.8744, 0.3157], ["H", "2a", 0.4925, 0.6143, 0.5492], ["S", "2a", 0.2054, 0.0171, 0.7917], ["O", "2a", 0.0701, 0.1284, 0.621], ["O", "2a", 0.0971, 0.1419, 0.919], ["O", "2a", 0.1664, 0.7166, 0.7899], ["O", "2a", 0.4113, 0.9484, 0.409], ["O", "2a", 0.4767, 0.0846, 0.8327]], "relaxed_in": "PBE0", "starting_structure": "a measured one from the Crystallography Open Database", "before_relaxation": {"space_group": "P2_1", "cell": {"a": 5.454, "b": 4.857, "c": 8.173, "beta": 107.37}, "sites": [["Li", "2a", 0.0609, 0, 0.3943], ["Li", "2a", 0.1967, 0.5103, 0.0062], ["H", "2a", 0.4673, 0.9042, 0.3082], ["H", "2a", 0.4955, 0.643, 0.5634], ["S", "2a", 0.2076, 0.0134, 0.7922], ["O", "2a", 0.0662, 0.1273, 0.6217], ["O", "2a", 0.1003, 0.1364, 0.9217], ["O", "2a", 0.169, 0.7148, 0.7896], ["O", "2a", 0.4127, 0.9854, 0.397], ["O", "2a", 0.478, 0.0844, 0.8297]]}}, "values": {"volume_Å3_per_atom": 10.46, "density_g_per_cm3": 2.03, "formation_energy_eV_per_atom": -1.715, "band_gap_eV": 8.35, "least_direct_gap_eV": 8.35, "magnetic_order": "none"}, "measured": ["Measured at an unlisted temperature: a = 5.454 Å, b = 4.857 Å, c = 8.173 Å and β = 107.37° (Smith et al., The Journal of Chemical Physics, 1968; COD 1008190). The relaxed volume is 1.3% larger. In the measured cell, the relaxed fractional coordinates put every atom within 0.18 Å of its measured place."], "notes_on_the_results": {"notes": ["Relaxed Li₂SO₄·H₂O: space group P2_1, 20 atoms in the primitive cell, 10.46 Å³ per atom, 2.03 g/cm³", "Neighbours: Li1 has 4 O (1 at 1.92, 2 at 1.93 and 1 at 1.96 Å) [LiO₄ tetrahedron, angles 103 to 120°]. Li2 has 4 O (1 at 1.92, 1 at 1.96 and 2 at 1.99 Å) [LiO₄ tetrahedron, angles 101 to 121°]. H1 and H2 have 1 O at 0.97 Å, and face 1 O at 1.95 to 1.96 Å (O–H···O 154 to 155°). S has 4 O (1 at 1.47 and 3 at 1.48 Å). O1, O2 and O3 have 1 S at 1.48 Å and 2 Li at 1.93 to 1.99 Å. O4 has 2 H at 0.97 Å (109° apart) and 1 Li at 1.92 Å. O5 has 1 S at 1.47 Å and 1 Li at 1.92 Å. The shortest Li–Li distance is 3.15 Å.", "Formation energy: −1.715 eV per atom, from bcc Li (space group Im-3m), H₂ molecules, orthorhombic S₈ (space group Fddd) and O₂ molecules.", "Magnetism: no moments.", "r²SCAN had relaxed the crystal to 10.23 Å³ per atom.", "Band gap (PBE0): 8.35 eV, direct, at Γ. On this structure r²SCAN's gap is 6.37 eV, and direct."]}, "run_times": {"this_calculation": ["r²SCAN single point, 2 runs (20 atoms): 5 s (18 k-points) and 11 s (48 k-points, spin-polarised) on 4 vCPUs (AMD EPYC).", "r²SCAN single point, 2 runs (20 atoms): 7 s (192 k-points) and 7 s (210 k-points) on 16 vCPUs (AMD EPYC).", "r²SCAN relaxation (20 atoms, 48 k-points, 6 steps): 6 s on 16 vCPUs (AMD EPYC).", "PBE0 relaxation (20 atoms, 18 k-points, 6 steps): 30 s on 16 vCPUs (Intel Xeon).", "r²SCAN single point with band energies (20 atoms, 48 k-points, bands at 112 k-points): 15 s on 16 vCPUs (Intel Xeon).", "r²SCAN single point with band energies (20 atoms, 48 k-points, bands at 5 k-points): 5 s on 4 vCPUs (AMD EPYC).", "PBE0 single point (20 atoms, 24 k-points): 15 s on 16 vCPUs (Intel Xeon).", "Together these used 23 vCPU-minutes."]}}